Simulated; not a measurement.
{"formula": "LaCuZn2", "space_group": "F-43m", "property": "orbital make-up of the electronic states", "method": {"name": "r²SCAN, with Löwdin's projections of the states", "program": "our DFT code", "known_error": "In our tests on 61 crystals, our DFT code and VASP agreed within 0.05 eV on a centre and 1 point on a share nine times in ten, but another choice of orbitals often changes a share by 10 to 60% of itself, and typically moves a centre by 0.1 eV, or by 0.3 for an early metal's d and 0.7 for a metal's p."}, "notes": ["Our DFT code projects the states on free atoms' orbitals, made orthogonal by Löwdin's method, and our own script averages over energy, so counts and shares are approximate.", "A shell's centre is the mean energy of the middle 80% of its filled states, over all its element's atoms, and its marks are the means around their 10% and 90% points. Its count includes its share of the bonds, so a formally empty shell has one too.", "In our tests against measurement (in arXiv:1505.05245 and arXiv:2007.11150), r²SCAN put the d states of Zn and Cd 1.6 to 3.2 eV too high.", "Energies are from the Fermi level, and states are counted down to −12 eV, or −17 for La 5d and Zn 3d. A shell may have gaps between its marks, so its centre is a mean and needn't be a level. Weight in a distant band can pull a mark far out, and the centre too.", "Densities of states are of both spins, and are converged to about 5%, except beside narrow peaks and in dips. Those at the Fermi level are averaged over about 0.1 eV, so beside a steep edge they take in its tail.", "The d shell of La is wide enough to take in part of the neighbours' states, so its weight in the filled states and at the Fermi level can be too high.", "The f shell of La is empty in the free atom, so its count is mixed in from other states, and its weight in the filled states and at the Fermi level depends much on the projection."], "caution": "Some of these results are doubtful; see the notes after them.", "structure": {"cell": {"a": 6.756}, "sites": [["La", "4a", 0, 0, 0], ["Cu", "4c", 0.25, 0.25, 0.25], ["Zn", "4b", 0.5, 0.5, 0.5], ["Zn", "4d", 0.75, 0.75, 0.75]], "relaxed_in": "r²SCAN", "starting_structure": "a guess, made by putting other elements into a known structure and scaling its cell"}, "values": {"filled_shells": {"La 5d": {"electrons_per_atom": 3.4, "centre_eV": -1.96, "lower_mark_eV": -5.0, "upper_mark_eV": -0.3}, "La 4f": {"electrons_per_atom": 0.2, "centre_eV": -1.56, "lower_mark_eV": -4.7, "upper_mark_eV": -0.2}, "Cu 3d": {"electrons_per_atom": 9.7, "centre_eV": -2.73, "lower_mark_eV": -3.2, "upper_mark_eV": -2.2}, "Zn 3d": {"electrons_per_atom": 10.0, "centre_eV": -7.17, "lower_mark_eV": -7.5, "upper_mark_eV": -6.9}}, "states_at_the_fermi_level_per_eV_per_atom": 0.37, "mean_states_per_eV_per_atom_in_ranges_from_the_fermi_level": {"−1.5 to 0 eV": 0.48, "−0.3 to 0 eV": 0.52, "0 to 0.3 eV": 0.28, "0 to 1.5 eV": 0.35}, "shares_at_the_fermi_level_percent": {"La 5d": 48, "La 4f": 6, "Cu 3d": 5, "Zn 3d": 1, "the rest": 40}, "states_at_the_fermi_level_per_eV_per_atom_of_its_element": {"La 5d": 0.7, "La 4f": 0.083, "Cu 3d": 0.073, "Zn 3d": 0.006}}, "ground_state": {"method": "r²SCAN", "program": "our DFT code", "energy_above_hull_meV_per_atom": 150, "magnetic_order": "none"}, "notes_on_the_results": {"notes": ["Within 1.5 eV of the Fermi level the density of states, per eV and atom and averaged over about 0.1 eV, is highest (1.13) at −0.40 eV. It stays above half of that from −0.58 to −0.18 eV. Within 1.5 eV of the Fermi level it is lowest (0.24) at +0.35 eV.", "The rest of the states lies in shells that aren't named, such as most elements' outer s, or in no orbital, as between the atoms. At the Fermi level it is so large that the named shells are a poor description. Most metals' empty p shells aren't projected on, so their neighbours' counts and shares take in part of that weight.", "The remaining notes are on the crystal's structure and ground state.", "Another structure of this formula, one from Alexandria in space group Cmcm, lies 130 meV per atom below the crystal."]}, "run_times": {"this_property": ["Our DFT code, r²SCAN single point with density of states (4 atoms, 9×9×9 k-mesh, 17×17×17 k-mesh for the density of states): 17 s on 4 vCPUs (AMD EPYC)."]}}